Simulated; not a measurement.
{"formula": "Ra2LuPuO6", "space_group": "Fm-3m", "property": "Bader charges", "method": {"name": "r²SCAN+U (U = 1 eV on Pu), with Bader's analysis of the density", "program": "our DFT code", "known_error": "In our tests on over 100 crystals, our DFT code's and VASP's mean charges of an element differed by 0.01 e in the median, and by about 0.3 e at most, in perchlorates, where our DFT code's match a calculation with all the electrons."}, "notes": ["A Bader charge is not an oxidation state: in a salt it's usually smaller, and in an alloy it also counts how the atoms share the space.", "Our own script averages the atoms' charges, and gives any maximum of the density on a bond between two like atoms of a non-metal or metalloid to those atoms.", "The values leave out spin–orbit coupling.", "The remaining notes are on the crystal's structure and ground state.", "Nearly all the compounds of Ra from which the hull is built are copies of like elements' compounds, so a missing competing phase is likelier than usual.", "r²SCAN+U can choose the wrong magnetic order, or give one to a crystal that really has none."], "caution": "The crystal's structure or ground state is in some doubt; see the notes after the results.", "structure": {"cell": {"a": 8.704}, "sites": [["Ra", "8c", 0.25, 0.25, 0.25], ["Lu", "4a", 0, 0, 0], ["Pu", "4b", 0.5, 0.5, 0.5], ["O", "24e", 0.2537, 0, 0]], "relaxed_in": "r²SCAN+U (U = 1 eV on Pu)", "starting_structure": "a guess, made by putting other elements into another crystal's structure, with its cell estimated from like compounds, by learned potentials and a fit to DFT's volumes"}, "values": {"mean_charges_e": {"Ra": 1.61, "Lu": 2.18, "Pu": 2.56, "O": -1.33}, "mean_basin_volumes_Å3": {"Ra": 26.4, "Lu": 11.6, "Pu": 14.2, "O": 14.4}}, "ground_state": {"method": "r²SCAN+U", "program": "our DFT code", "energy_above_hull_meV_per_atom": 0, "magnetic_order": "antiferromagnetic"}, "notes_on_the_results": {"notes": ["The remaining notes are on the crystal's structure and ground state.", "The ground state's moments on plutonium are the spins alone, without the orbital moments that spin–orbit coupling brings. The real moments on plutonium, and their order, may be quite different, or they may vanish."]}, "run_times": {"this_property": ["Our DFT code, r²SCAN+U single point with Bader charges (20 atoms, 108 k-points, spin-polarised): 22 s on 16 vCPUs (Intel Xeon)."]}}